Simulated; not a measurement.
{"formula": "Mg2MnSc2S6", "space_group": "C2/m", "property": "band gap", "method": {"name": "HSE06, without phonons or spin–orbit coupling", "program": "dft", "known_error": "In our tests on eight chalcogenides of divalent manganese, HSE06 missed the measured gap by 0.3 eV on average, and was about 1 eV too narrow in the one oxide."}, "notes": ["Whether the gap is direct is judged in the zone of the magnetic cell, which is twice as large as the crystal's primitive cell and folds its bands.", "The remaining notes are on the crystal's structure and ground state.", "r²SCAN can choose the wrong magnetic order, or give one to a crystal that really has none."], "structure": {"cell": {"a": 6.343, "b": 11.169, "c": 6.373, "beta": 108.97}, "sites": [["Mg", "4g", 0, 0.1665, 0], ["Mn", "2c", 0, 0, 0.5], ["Sc", "4h", 0, 0.3358, 0.5], ["S", "4i", 0.2423, 0, 0.2586], ["S", "8j", 0.2454, 0.1741, 0.7448]], "relaxed_in": "r²SCAN", "starting_structure": "a calculated one from the Alexandria database"}, "values": {"band_gap_eV": 2.3, "gap_type": "indirect", "least_direct_gap_eV": 2.42}, "ground_state": {"method": "r²SCAN", "program": "dft", "energy_above_hull_meV_per_atom": 30, "band_gap_eV": 1.34, "magnetic_order": "antiferromagnetic"}, "run_times": {"this_property": ["HSE06 single point with band energies (22 atoms, 24 k-points, bands at 5 k-points, spin-polarised): 46 s on 32 vCPUs (AMD EPYC)."]}}